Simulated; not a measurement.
{"subject": "A step of wet etching: the Si–O bond of Si(OSiH₃)F₂–OSiH₃, attacked in water by H₃PO₄, with 4 further water molecules", "context": "The cluster is a free molecule that stands for one site of SiO₂, with no lattice to hold it. The etchant is met in hot phosphoric acid. Clusters and etchants are crossed systematically, so this needn't be a workable etch, and one step's rate isn't a film's etch rate.", "cluster_smiles": "F[Si:1](F)(O[SiH3])[O:2][SiH3]", "etchant_smiles": "[OH:3]P(O)(O)=O", "numbered_atoms": "1 is the centre, 2 leaves it, and 3 or an atom like it attacks. Protons on N, O, S and halogens are free to move, so the names are of the starting forms.", "total_charge": 0, "method": {"search": "A learned potential (OrbMol-v2), with a correction for the solvent that we fitted to DFT, searched at random for the complexes, intermediates and saddles, with protons passing directly or by way of the other molecules. It kept only paths on which the named etchant breaks the named bond, though a water may bind the centre too, and which leave the cluster's other bonds whole. So an attack by another of the molecules, on another bond or on a capping group may be faster. Most of that search ran on a quicker network that we taught to copy the potential, which then refined the lowest. All structures are closed shells, so no path by way of radicals, or of the solid's own electrons and holes, was searched.", "structures_and_vibrations": "B3LYP-D4 in PySCF, in a C-PCM continuum of water with SMD's radii (but at least 2 Å for metals), then converged the lowest candidates, followed each saddle downhill to both its ends by relaxations in short steps, and gave the vibrations, by differences of its forces. Its basis is def2-SVP on H to F, and def2-TZVP on heavier atoms without the main groups' f functions, with diffuse functions on N, chalcogens and halogens. Every structure, vibration and energy here is from DFT or beyond. ", "energies": "Final energies are single points by PySCF, in the def2-TZVPD basis with density fitting, in SMD's continuum of water at 25 °C, with SMD18's radii for Br and I and at least 2 Å for each metal. Elements past Kr have def2's scalar-relativistic core potentials, and there is no other relativity, no spin–orbit coupling and no counterpoise correction. The second continuum is C-PCM, with 1.2 times the van der Waals radii (1.32 Å for H, and at least 2.4 Å for metals) and no surface tensions. The values in a vacuum are on the same structures. There most ions with two or more negative charges don't bind their last electrons, which only the basis holds in. CCSD(T) is a composite estimate of its basis limit in a vacuum, with ωB97M-V's solvation energy added: Hartree–Fock in quadruple zeta, MP2's correlation extrapolated from triple and quadruple zeta (both by PySCF), and Psi4's DLPNO-CCSD(T) less its local MP2 in triple zeta, with its normal cut-offs, but for a tight one on pairs and looser ones on triples. The bases are jun-cc-pV(n+d)Z for H, B to F and Al to Cl, cc-pwCVnZ for the d block, and aug-cc-pwCVnZ less its highest diffuse shell for the heavier p block, with core potentials from Cu on. The d block's outer cores and the heavier p block's d shells are correlated, and other cores are frozen. On 14 small reactions of ours, the local approximation was 0.014 eV (0.6% of their mean size) from canonical CCSD(T) on average, and at most 0.04 eV (3%), and bound every complex a little too weakly.", "charges_and_bond_orders": "Charges, Wiberg's bond orders (both in intrinsic atomic orbitals) and frontier levels are ωB97M-V's in SMD. Atoms are numbered by their lines in that point's own structure, and angles are in degrees.", "free_energies": "A free energy adds to each method's energy the zero-point and thermal terms of a rigid rotor and harmonic oscillator, with Grimme's free-rotor entropy for soft modes, at 1 mol/L. Each state is the lowest arrangement that was found for it, with no symmetry number or entropy of conformers, so values are for one bond. Changes of conformer and of hydrogen bonds, the moves of protons away from an intermediate's centre or within the reactants' and products' complexes, and a metal's uptake of water are all taken to be fast.", "barriers_and_rates": "The barrier is the largest rise in free energy along the path, from the separate reactants, their complex, or any intermediate that is reached before that rise's top. B3LYP-D4, with estimated thermal terms, judges which minima off the path are so reached. But where such a minimum seemed deep enough to raise the barrier, and its way in lay within about 30 kJ/mol of that top, ωB97M-V at 25 °C settles it for all methods. Every method's barrier is along the path that is lowest by ωB97M-V, which needn't be its own lowest. Rates are Eyring's, with no tunnelling or recrossing. The continuum is that of pure water at 25 °C at every temperature, which is a rough stand-in for a hot or concentrated bath, and its own entropy is counted in the energy. Bringing molecules together costs a gas's entropy here, so a barrier from the separate reactants probably grows too fast with temperature, by roughly 15 kJ/mol in 100 K, and these rates give no reliable activation energy."}, "known_errors": "These calculations missed their check against measurements, in every method. On 31 measured rates of molecules in water, ωB97M-V's barriers are 13 kJ/mol (17%) off on average, which is over a hundredfold in rate. It orders 49 of 53 clearly different pairs of molecules' rates rightly, but its differences are about as far off as the measured ones are large. Against 19 etch rates of Si, Ge and their compounds, each taken as one site's barrier, it's 27 kJ/mol (30%) off, and orders only 16 of 21 clear pairs rightly, so it doesn't predict selectivities. Its 22 activation energies are 30 kJ/mol (51%) too low on average. No molecule tested an oxidation, fluoride's attack on Si, or any bond of Si or Ge but Si–O, and nothing tested HfO₂, ZrO₂, a low-k film or any III–V compound but AlN. For Si–O bonds, ωB97M-V's barriers are 13 kJ/mol (19%) too high on average for four methylsiloxanes with H₃O⁺ and OH⁻, but 30 (30%) too low against six etch rates of silica. In our own tests, three new searches in place of the one, with an earlier and less thorough way of following them up, moved 102 barriers by 4 kJ/mol (6%) on average, 13 of them by over 10, and by at most 26. Converging and vibrating the structures again in a triple-zeta basis on every atom moved 21 smaller cases' barriers by 1.2 kJ/mol (1.4%) on average, and by at most 4. The forces leave out the grid's response. Adding it, on a finer grid, moved 34 structures' free energies by 0.3 kJ/mol on average (0.4% of a typical barrier), and by at most 3.", "separate_reactants": {"about": "The zero of every level is the cluster alone at 1 mol/L, and the etchant together with its waters at 1 mol/L, each in the continuum.", "cluster": {"centre": "Si2", "centre's_charge": 2.09, "centre's_neighbours": [{"atoms": "Si2–O6", "group": "O(Si), which leaves", "length_ang": 1.59, "bond_order": 0.78, "charge": -1.02, "hydrogen_bonds_accepted": 0}, {"atoms": "Si2–F1", "group": "F", "length_ang": 1.597, "bond_order": 0.64, "charge": -0.58, "hydrogen_bonds_accepted": 0, "angle_from_the_leaving_atom": 109}, {"atoms": "Si2–F3", "group": "F", "length_ang": 1.596, "bond_order": 0.64, "charge": -0.58, "hydrogen_bonds_accepted": 0, "angle_from_the_leaving_atom": 109}, {"atoms": "Si2–O4", "group": "O(Si)", "length_ang": 1.589, "bond_order": 0.78, "charge": -1.02, "hydrogen_bonds_accepted": 0, "angle_from_the_leaving_atom": 115}], "highest_filled_eV": -11.351, "lowest_empty_eV": 0.655, "imaginary_modes_counted_as_real_per_cm": ["36i"]}, "etchant_with_its_waters": {"molecules": "H₃PO₄ + 4 H₂O", "highest_filled_eV": -11.133}}, "mechanism": "associative: the centre takes a new group, and the bond breaks afterwards", "lowest_path_found": [{"point": "the reactants' complex", "molecules": "Si₃H₆O₂F₂ + H₃PO₄ + 4 H₂O", "free_energy_at_25_C_kJ_per_mol": {"PBE0-D3(BJ)": 29.5, "r²SCAN-D4": 27.0, "LC-ωPBE-D3(BJ)": 29.0}, "centre": "Si2", "centre's_charge": 2.06, "centre's_neighbours": [{"atoms": "Si2–O6", "group": "O(Si), which leaves", "length_ang": 1.584, "bond_order": 0.79, "charge": -1.01, "hydrogen_bonds_accepted": 0}, {"atoms": "Si2–F1", "group": "F", "length_ang": 1.594, "bond_order": 0.65, "charge": -0.57, "hydrogen_bonds_accepted": 0, "angle_from_the_leaving_atom": 112}, {"atoms": "Si2–F3", "group": "F", "length_ang": 1.599, "bond_order": 0.64, "charge": -0.57, "hydrogen_bonds_accepted": 0, "angle_from_the_leaving_atom": 108}, {"atoms": "Si2–O4", "group": "O(Si)", "length_ang": 1.606, "bond_order": 0.75, "charge": -1.01, "hydrogen_bonds_accepted": 1, "angle_from_the_leaving_atom": 113}]}, {"point": "saddle 1", "what": "Between the two ends of its descents, Si2–O12 forms.", "unstable_mode_per_cm": "150i", "that_mode_mostly_changes": ["Si2–O12"], "free_energy_at_25_C_kJ_per_mol": {"PBE0-D3(BJ)": 49.7, "r²SCAN-D4": 44.7, "LC-ωPBE-D3(BJ)": 48.3}, "energy_without_thermal_terms_by_ωB97M-V_kJ_per_mol": -26.6, "centre": "Si2", "centre's_charge": 2.01, "centre's_neighbours": [{"atoms": "Si2–O6", "group": "O(Si), which leaves", "length_ang": 1.607, "bond_order": 0.77, "charge": -1.01, "hydrogen_bonds_accepted": 0}, {"atoms": "Si2–F1", "group": "F", "length_ang": 1.614, "bond_order": 0.61, "charge": -0.56, "hydrogen_bonds_accepted": 1, "angle_from_the_leaving_atom": 117}, {"atoms": "Si2–F3", "group": "F", "length_ang": 1.635, "bond_order": 0.59, "charge": -0.6, "hydrogen_bonds_accepted": 0, "angle_from_the_leaving_atom": 100}, {"atoms": "Si2–O4", "group": "O(Si)", "length_ang": 1.614, "bond_order": 0.73, "charge": -1.02, "hydrogen_bonds_accepted": 0, "angle_from_the_leaving_atom": 119}, {"atoms": "Si2–O12", "group": "O(P)", "length_ang": 2.312, "bond_order": 0.2, "charge": -0.99, "hydrogen_bonds_accepted": 1, "angle_from_the_leaving_atom": 81}]}, {"point": "intermediate 1", "what": "an adduct", "molecules": "Si₃H₈PO₆F₂⁻ + H₃O⁺ + 3 H₂O", "energy_without_thermal_terms_by_ωB97M-V_kJ_per_mol": -47.5, "centre": "Si2", "centre's_charge": 1.95, "centre's_neighbours": [{"atoms": "Si2–O6", "group": "O(Si), which leaves", "length_ang": 1.665, "bond_order": 0.67, "charge": -1.0, "hydrogen_bonds_accepted": 1}, {"atoms": "Si2–F1", "group": "F", "length_ang": 1.646, "bond_order": 0.58, "charge": -0.57, "hydrogen_bonds_accepted": 1, "angle_from_the_leaving_atom": 117}, {"atoms": "Si2–F3", "group": "F", "length_ang": 1.711, "bond_order": 0.5, "charge": -0.62, "hydrogen_bonds_accepted": 0, "angle_from_the_leaving_atom": 91}, {"atoms": "Si2–O4", "group": "O(Si)", "length_ang": 1.665, "bond_order": 0.68, "charge": -1.01, "hydrogen_bonds_accepted": 1, "angle_from_the_leaving_atom": 123}, {"atoms": "Si2–O12", "group": "O(P)", "length_ang": 1.767, "bond_order": 0.51, "charge": -0.98, "hydrogen_bonds_accepted": 0, "angle_from_the_leaving_atom": 90}]}, {"point": "saddle 2", "what": "Between the two ends of its descents, H29 moves from O14 to O6.", "unstable_mode_per_cm": "498i", "that_mode_mostly_changes": ["O14–H29", "O6–H29"], "free_energy_at_25_C_kJ_per_mol": {"PBE0-D3(BJ)": 41.9, "r²SCAN-D4": 36.6, "LC-ωPBE-D3(BJ)": 39.3}, "energy_without_thermal_terms_by_ωB97M-V_kJ_per_mol": -21.3, "note": "By ωB97M-V, with the thermal terms, it lies under a neighbouring minimum, and so is no barrier from that side.", "centre": "Si2", "centre's_charge": 1.97, "centre's_neighbours": [{"atoms": "Si2–O6", "group": "OH(Si), which leaves", "length_ang": 1.816, "bond_order": 0.47, "charge": -0.9, "hydrogen_bonds_accepted": 0}, {"atoms": "Si2–F1", "group": "F", "length_ang": 1.705, "bond_order": 0.51, "charge": -0.6, "hydrogen_bonds_accepted": 1, "angle_from_the_leaving_atom": 178}, {"atoms": "Si2–F3", "group": "F", "length_ang": 1.625, "bond_order": 0.61, "charge": -0.59, "hydrogen_bonds_accepted": 0, "angle_from_the_leaving_atom": 89}, {"atoms": "Si2–O4", "group": "O(Si)", "length_ang": 1.642, "bond_order": 0.69, "charge": -1.01, "hydrogen_bonds_accepted": 0, "angle_from_the_leaving_atom": 87}, {"atoms": "Si2–O8", "group": "O(P)", "length_ang": 1.671, "bond_order": 0.64, "charge": -0.97, "hydrogen_bonds_accepted": 0, "angle_from_the_leaving_atom": 92}], "other_changing_bonds": [{"atoms": "O6–H29", "length_ang": 1.188, "bond_order": 0.43}, {"atoms": "O14–H29", "length_ang": 1.227, "bond_order": 0.4}]}, {"point": "intermediate 2", "what": "an adduct", "molecules": "Si₃H₉PO₆F₂ + 4 H₂O", "free_energy_at_25_C_kJ_per_mol": {"PBE0-D3(BJ)": 46.5, "r²SCAN-D4": 42.7, "LC-ωPBE-D3(BJ)": 42.7}, "energy_without_thermal_terms_by_ωB97M-V_kJ_per_mol": -24.9, "centre": "Si2", "centre's_charge": 1.98, "centre's_neighbours": [{"atoms": "Si2–O6", "group": "OH(Si), which leaves", "length_ang": 1.864, "bond_order": 0.42, "charge": -0.85, "hydrogen_bonds_accepted": 0}, {"atoms": "Si2–F1", "group": "F", "length_ang": 1.62, "bond_order": 0.62, "charge": -0.58, "hydrogen_bonds_accepted": 0, "angle_from_the_leaving_atom": 87}, {"atoms": "Si2–F3", "group": "F", "length_ang": 1.688, "bond_order": 0.52, "charge": -0.6, "hydrogen_bonds_accepted": 1, "angle_from_the_leaving_atom": 178}, {"atoms": "Si2–O4", "group": "O(Si)", "length_ang": 1.634, "bond_order": 0.7, "charge": -1.01, "hydrogen_bonds_accepted": 0, "angle_from_the_leaving_atom": 86}, {"atoms": "Si2–O12", "group": "O(P)", "length_ang": 1.662, "bond_order": 0.65, "charge": -0.97, "hydrogen_bonds_accepted": 0, "angle_from_the_leaving_atom": 91}], "imaginary_modes_counted_as_real_per_cm": ["17i"]}, {"point": "saddle 3", "what": "Between the two ends of its descents, Si2–O6 breaks.", "unstable_mode_per_cm": "153i", "that_mode_mostly_changes": ["Si2–O6"], "free_energy_at_25_C_kJ_per_mol": {"PBE0-D3(BJ)": 56.4, "r²SCAN-D4": 52.2, "LC-ωPBE-D3(BJ)": 55.5}, "energy_without_thermal_terms_by_ωB97M-V_kJ_per_mol": -13.4, "centre": "Si2", "centre's_charge": 2.02, "centre's_neighbours": [{"atoms": "Si2–O6", "group": "OH(Si), which leaves", "length_ang": 2.311, "bond_order": 0.19, "charge": -0.87, "hydrogen_bonds_accepted": 0}, {"atoms": "Si2–F1", "group": "F", "length_ang": 1.603, "bond_order": 0.63, "charge": -0.56, "hydrogen_bonds_accepted": 0, "angle_from_the_leaving_atom": 77}, {"atoms": "Si2–F3", "group": "F", "length_ang": 1.636, "bond_order": 0.58, "charge": -0.58, "hydrogen_bonds_accepted": 1, "angle_from_the_leaving_atom": 174}, {"atoms": "Si2–O4", "group": "O(Si)", "length_ang": 1.599, "bond_order": 0.78, "charge": -1.01, "hydrogen_bonds_accepted": 0, "angle_from_the_leaving_atom": 83}, {"atoms": "Si2–O12", "group": "O(P)", "length_ang": 1.623, "bond_order": 0.7, "charge": -0.97, "hydrogen_bonds_accepted": 0, "angle_from_the_leaving_atom": 84}], "other_imaginary_modes_counted_as_real_per_cm": ["19i"]}, {"point": "the products' complex", "molecules": "Si₂H₅PO₅F₂ + SiH₄O + 4 H₂O", "free_energy_at_25_C_kJ_per_mol": {"PBE0-D3(BJ)": 46.1, "r²SCAN-D4": 42.0, "LC-ωPBE-D3(BJ)": 45.0}, "energy_without_thermal_terms_by_ωB97M-V_kJ_per_mol": -18.7, "centre": "Si2", "centre's_charge": 2.06, "centre's_neighbours": [{"atoms": "Si2–O6", "group": "OH(Si), which leaves", "length_ang": 2.849, "bond_order": 0.06, "charge": -0.9, "hydrogen_bonds_accepted": 0}, {"atoms": "Si2–F1", "group": "F", "length_ang": 1.592, "bond_order": 0.65, "charge": -0.56, "hydrogen_bonds_accepted": 0}, {"atoms": "Si2–F3", "group": "F", "length_ang": 1.6, "bond_order": 0.64, "charge": -0.58, "hydrogen_bonds_accepted": 0}, {"atoms": "Si2–O4", "group": "O(Si)", "length_ang": 1.587, "bond_order": 0.8, "charge": -1.01, "hydrogen_bonds_accepted": 0}, {"atoms": "Si2–O12", "group": "O(P)", "length_ang": 1.608, "bond_order": 0.72, "charge": -0.97, "hydrogen_bonds_accepted": 0}]}], "barrier": {"at_25_C_kJ_per_mol": {"ωB97M-V": 55.5, "PBE0-D3(BJ)": 56.4, "r²SCAN-D4": 52.2, "LC-ωPBE-D3(BJ)": 55.5, "ωB97M-V in C-PCM": 61.1}, "range_over_the_methods_kJ_per_mol": 8.9, "that_range_as_percent_of_ωB97M-V's_barrier": 16, "by_ωB97M-V_it_runs": "from the separate reactants to saddle 3", "its_parts_by_ωB97M-V_kJ_per_mol": {"energy_in_a_vacuum": -44.2, "the_continuum": 30.8, "zero_point_energy": 6.7, "thermal_enthalpy": -2.2, "minus_T_times_entropy": 64.4}, "the_same_rise_by_the_structures'_B3LYP-D4_kJ_per_mol": 52.1}, "rates": [{"celsius": 25, "barrier_by_ωB97M-V_kJ_per_mol": 55.5, "log10_of_the_rate_per_second_with_1_mol_per_L_of_etchant": {"ωB97M-V": 3.1, "PBE0-D3(BJ)": 2.9, "r²SCAN-D4": 3.6, "LC-ωPBE-D3(BJ)": 3.1, "ωB97M-V in C-PCM": 2.1}, "log10_of_the_dilute_rate_constant_from_the_separate_reactants_by_ωB97M-V_L_per_mol_s": 3.1}, {"celsius": 80, "barrier_by_ωB97M-V_kJ_per_mol": 67.2, "log10_of_the_rate_per_second_with_1_mol_per_L_of_etchant": {"ωB97M-V": 2.9, "PBE0-D3(BJ)": 2.8, "r²SCAN-D4": 3.4, "LC-ωPBE-D3(BJ)": 2.9, "ωB97M-V in C-PCM": 2.1}}, {"celsius": 160, "barrier_by_ωB97M-V_kJ_per_mol": 83.9, "log10_of_the_rate_per_second_with_1_mol_per_L_of_etchant": {"ωB97M-V": 2.8, "PBE0-D3(BJ)": 2.7, "r²SCAN-D4": 3.2, "LC-ωPBE-D3(BJ)": 2.8, "ωB97M-V in C-PCM": 2.1}}], "net_reaction": {"about": "That bond's reaction with the neutral reagent, between separate molecules in the continuum with no explicit water, each at 1 mol/L but for water, which is pure. Against eight measured equilibria, ωB97M-V's net reactions are 28 kJ/mol (109%) too favourable for the four in which HF replaces a borate's OH, and 6 (47%) off on average for the rest.", "smiles": "F[Si](F)(O[SiH3])O[SiH3] + O=P(O)(O)O >> O=P(O)(O)O[Si](F)(F)O[SiH3] + O[SiH3]", "free_energy_at_25_C_kJ_per_mol": {"ωB97M-V": 22.4, "PBE0-D3(BJ)": 22.9, "r²SCAN-D4": 22.5, "LC-ωPBE-D3(BJ)": 22.6, "CCSD(T)": 23.3}, "energy_without_thermal_terms_by_ωB97M-V_kJ_per_mol": 15.6}, "other_saddles_or_held_points": {"about": "These are the structures' own B3LYP-D4 energies, with no thermal terms, above the reactants' complex. None is on the paths above.", "list": [{"between": ["the products' complex", "intermediate 1"], "is_a_saddle": true, "energy_kJ_per_mol": 25.9, "changing_bonds_ang": ["Si–O 2.22", "O–H 1.56"]}]}, "starts_in_the_search": 9690, "series": ["Si–OSiH₃, with F or OSiH₃ on the centre, in which what changes is the number of OSiH₃ groups on the centre", "Si(OSiH₃)–OSiH₃, with OH or F on the centre, in which what changes is the number of F groups on the centre", "Si(OSiH₃)F₂–OSiH₃ with each etchant"], "structures_ang": {"the separate cluster": ["F 0.261 2.665 0.626", "Si -0.542 1.388 0.104", "F -1.991 1.951 -0.260", "O 0.155 0.840 -1.214", "Si 0.895 -0.224 -2.245", "O -0.681 0.331 1.283", "Si -0.407 -1.057 2.145", "H 0.279 -0.064 -3.579", "H 0.693 -1.600 -1.737", "H 2.336 0.105 -2.293", "H 0.588 -1.880 1.422", "H 0.105 -0.674 3.479", "H -1.691 -1.781 2.269"], "the reactants' complex": ["F 0.093 1.967 1.420", "Si 1.106 2.205 0.212", "F 1.541 3.736 0.372", "O 0.349 2.040 -1.195", "Si -0.989 2.535 -2.073", "O 2.404 1.306 0.335", "Si 3.293 -0.037 0.737", "O -1.001 -2.995 -0.260", "P -0.456 -1.687 -0.716", "O -1.561 -0.683 -1.218", "O 0.516 -1.878 -1.917", "O 0.374 -0.935 0.394", "O -1.696 -3.350 2.359", "O -1.067 -0.751 2.572", "O 1.729 0.156 -2.926", "O -2.881 0.322 0.783", "H -1.059 1.675 -3.269", "H -2.196 2.406 -1.231", "H -0.783 3.949 -2.457", "H 2.785 -0.616 1.998", "H 3.248 -1.013 -0.368", "H 4.682 0.438 0.927", "H 2.688 0.094 -2.791", "H -2.116 -0.270 -0.470", "H 0.994 -1.060 -2.301", "H -2.643 -3.552 2.402", "H -0.106 -0.826 1.276", "H -1.340 -1.701 2.684", "H -1.486 -3.295 1.393", "H 1.441 0.912 -2.381", "H -2.300 0.068 1.538", "H -0.710 -0.449 3.420", "H -2.853 1.291 0.750"], "saddle 1": ["F 0.408 2.121 0.492", "Si 1.224 1.777 -0.857", "F 1.561 3.328 -1.248", "O 0.341 1.325 -2.131", "Si -0.880 1.788 -3.152", "O 2.718 1.207 -0.692", "Si 3.603 -0.169 -0.426", "O -0.298 -2.683 0.047", "P -0.173 -1.395 -0.720", "O -1.600 -0.779 -1.049", "O 0.384 -1.797 -2.162", "O 0.702 -0.337 -0.079", "O 0.973 -0.437 2.612", "O -2.271 1.031 0.774", "O -0.752 -2.331 2.524", "O -2.937 -0.984 2.538", "H -1.186 0.630 -4.019", "H -2.069 2.181 -2.364", "H -0.424 2.932 -3.975", "H 3.237 -1.232 -1.384", "H 5.014 0.225 -0.651", "H 3.449 -0.636 0.968", "H -0.606 -2.558 1.523", "H -1.905 -0.086 -0.394", "H 0.623 -1.030 -2.710", "H 1.884 -0.694 2.822", "H 0.950 -0.339 1.624", "H -2.937 1.691 0.522", "H -3.170 -0.638 3.413", "H -0.034 -1.619 2.700", "H -1.647 -1.826 2.572", "H -1.443 1.528 0.899", "H -2.738 -0.193 1.982"], "intermediate 1": ["F 2.509 -0.002 -0.073", "Si 1.146 0.645 -0.728", "F 2.041 2.053 -1.111", "O 0.795 0.400 -2.337", "Si 1.104 1.295 -3.703", "O 0.156 1.505 0.298", "Si -0.076 3.140 0.504", "O -1.125 -2.874 0.002", "P -0.856 -1.676 -0.849", "O -2.107 -0.752 -1.048", "O -0.477 -2.115 -2.323", "O 0.318 -0.853 -0.289", "O 2.396 -2.255 1.674", "O -3.269 0.003 1.123", "O -0.079 -2.434 2.319", "O -0.864 0.032 2.452", "H 0.453 0.562 -4.815", "H 0.516 2.649 -3.593", "H 2.559 1.389 -3.961", "H -1.231 3.268 1.422", "H 1.112 3.777 1.118", "H -0.390 3.785 -0.791", "H -0.521 -2.709 1.436", "H -2.591 -0.465 -0.192", "H 0.003 -1.386 -2.774", "H 3.001 -2.056 2.406", "H 2.465 -1.495 1.064", "H -2.514 0.010 1.757", "H -3.888 -0.664 1.459", "H 0.928 -2.382 2.114", "H -0.378 -1.469 2.461", "H -0.436 0.530 1.716", "H -0.701 0.543 3.260"], "saddle 2": ["F -0.442 -0.019 -2.295", "Si 0.579 0.727 -1.151", "F 0.904 1.910 -2.216", "O 1.514 -0.616 -1.012", "Si 1.874 -2.049 -1.752", "O 1.706 1.529 0.026", "Si 3.008 0.781 0.793", "O -0.748 1.024 -0.180", "P -1.232 1.303 1.289", "O -0.644 0.156 2.172", "O -2.786 1.199 1.233", "O -0.841 2.637 1.820", "O -1.998 -1.986 -1.188", "O 1.175 3.781 0.692", "O -3.953 -0.874 0.321", "O -0.827 -2.232 1.280", "H 2.001 -1.852 -3.215", "H 0.824 -3.053 -1.470", "H 3.165 -2.506 -1.191", "H 2.560 -0.365 1.607", "H 3.550 1.839 1.677", "H 4.040 0.378 -0.184", "H -1.184 -2.220 0.358", "H -0.716 -0.805 1.807", "H -3.224 0.337 0.876", "H -1.516 -1.315 -1.715", "H -2.126 -2.748 -1.773", "H 0.923 4.347 -0.057", "H 1.502 2.669 0.292", "H -4.148 -1.504 1.033", "H -3.307 -1.337 -0.269", "H 0.042 -2.657 1.221", "H 0.324 3.521 1.171"], "intermediate 2": ["F -0.479 -1.252 -2.748", "Si -0.004 -0.502 -1.392", "F -0.076 0.999 -2.161", "O 1.569 -0.340 -0.980", "Si 2.965 0.527 -1.157", "O 0.104 -2.189 -0.605", "Si 1.442 -2.818 0.232", "O -0.819 -0.357 2.082", "P -1.951 -0.353 1.004", "O -2.731 -1.615 1.038", "O -2.896 0.868 1.225", "O -1.244 -0.067 -0.374", "O 0.865 1.567 2.024", "O -1.984 -3.527 -0.636", "O 0.320 2.976 -0.277", "O -1.997 3.258 1.118", "H 4.008 -0.394 -1.661", "H 2.775 1.645 -2.108", "H 3.354 1.048 0.173", "H 2.576 -3.004 -0.693", "H 1.794 -1.940 1.361", "H 0.958 -4.127 0.723", "H -0.139 0.415 2.056", "H -2.453 -2.892 -0.027", "H -2.510 1.821 1.169", "H 0.760 2.076 1.185", "H 1.777 1.238 2.017", "H -0.758 -2.810 -0.689", "H -2.456 -3.491 -1.483", "H 0.865 3.723 -0.567", "H 0.170 2.423 -1.070", "H -1.178 3.260 0.563", "H -2.627 3.834 0.657"], "saddle 3": ["F 1.771 0.298 -0.454", "Si 0.352 0.242 -1.197", "F 0.345 1.798 -1.702", "O 0.267 -0.512 -2.604", "Si 0.537 -1.923 -3.435", "O 0.571 -1.904 -0.367", "Si 1.857 -2.470 0.532", "O -0.698 -0.080 2.210", "P -1.766 0.024 1.082", "O -2.614 -1.188 1.006", "O -2.647 1.292 1.285", "O -0.973 0.296 -0.261", "O 1.152 1.647 2.436", "O -1.632 -3.268 -0.361", "O 0.831 3.540 0.470", "O -1.643 3.612 1.598", "H -0.510 -2.913 -3.103", "H 0.463 -1.573 -4.871", "H 1.879 -2.453 -3.111", "H 3.089 -2.377 -0.281", "H 2.016 -1.676 1.771", "H 1.579 -3.885 0.877", "H 0.037 0.645 2.280", "H -2.133 -2.556 0.115", "H -2.200 2.215 1.395", "H 1.118 2.326 1.719", "H 2.000 1.191 2.319", "H -0.269 -2.471 -0.397", "H -2.011 -3.304 -1.253", "H 1.412 4.314 0.407", "H 0.785 3.159 -0.426", "H -0.760 3.683 1.158", "H -2.206 4.271 1.163"], "the products' complex": ["F 1.520 0.640 -0.602", "Si 0.134 0.609 -1.385", "F 0.001 2.104 -1.937", "O 0.145 -0.339 -2.658", "Si 0.272 -1.857 -3.327", "O 0.644 -2.013 -0.393", "Si 2.072 -2.297 0.380", "O -0.861 -0.290 2.013", "P -1.918 0.062 0.928", "O -2.857 -1.063 0.714", "O -2.659 1.378 1.299", "O -1.116 0.423 -0.391", "O 1.070 1.244 2.598", "O -1.559 -3.396 0.182", "O 1.109 3.493 1.030", "O -1.610 3.620 0.757", "H -0.774 -2.749 -2.788", "H 0.046 -1.655 -4.777", "H 1.627 -2.402 -3.114", "H 3.170 -1.938 -0.547", "H 2.201 -1.482 1.616", "H 2.183 -3.732 0.751", "H -0.094 0.374 2.222", "H -2.135 -2.612 0.364", "H -2.201 2.282 1.076", "H 1.133 2.042 2.017", "H 1.880 0.737 2.428", "H -0.159 -2.560 -0.167", "H -1.909 -3.785 -0.634", "H 1.471 4.268 1.488", "H 1.619 3.425 0.206", "H -0.623 3.598 0.806", "H -1.820 3.870 -0.157"]}, "run_times": ["search by a learned potential (OrbMol-v2) plus a model of solvation (33 atoms): 912 s on 32 vCPUs (AMD EPYC).", "convergence of saddles, with the descents to their ends, by B3LYP-D4 in C-PCM water, in PySCF, 4 runs (33 atoms): 1,207 to 2,164 s each on 16 vCPUs (AMD EPYC, Intel Xeon).", "relaxation of the lowest candidates by B3LYP-D4 in C-PCM water, in PySCF, 5 runs (33 atoms): 274 to 825 s each on 16 vCPUs (AMD EPYC, Intel Xeon).", "vibrations by B3LYP-D4 in C-PCM water, in PySCF, 8 runs (33 atoms): 1,274 to 1,846 s each on 32 vCPUs (AMD EPYC, Intel Xeon).", "def2-TZVPD single points in PySCF, in four functionals in SMD water, and in ωB97M-V also in C-PCM and a vacuum, 9 runs (33 atoms): 1,023 to 2,147 s each on 8 vCPUs (AMD EPYC).", "search by a learned potential (OrbMol-v2) plus a model of solvation, 3 runs (13 to 20 atoms): 125 to 636 s each on 16 vCPUs (AMD EPYC, Intel Xeon).", "relaxation of the lowest candidates by B3LYP-D4 in C-PCM water, in PySCF, 3 runs (6 to 13 atoms): 17 to 272 s each on 4 vCPUs (AMD EPYC).", "vibrations by B3LYP-D4 in C-PCM water, in PySCF, 3 runs (13 to 20 atoms): 110 to 343 s each on 16 vCPUs (AMD EPYC, Intel Xeon).", "relaxation of the lowest candidates by B3LYP-D4 in C-PCM water, in PySCF, 2 runs (15 to 20 atoms): 182 to 228 s each on 8 vCPUs (AMD EPYC).", "search by a learned potential (OrbMol-v2) plus a model of solvation, 2 runs (6 to 8 atoms): 18 to 161 s each on 4 vCPUs (AMD EPYC).", "vibrations by B3LYP-D4 in C-PCM water, in PySCF, 2 runs (6 to 8 atoms): 21 to 79 s each on 4 vCPUs (AMD EPYC).", "def2-TZVPD single points in PySCF, in four functionals in SMD water, and in ωB97M-V also in C-PCM and a vacuum, 5 runs (6 to 20 atoms): 39 to 464 s each on 4 vCPUs (AMD EPYC, Intel Xeon)."]}